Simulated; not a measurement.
{"formula": "Mn4Co3Ni", "space_group": "P4/mmm", "property": "optical response and colour of a metal", "method": {"name": "r²SCAN", "program": "dft", "known_error": "In our tests on 21 metals, its reflectance near 633 nm missed the measured one by 4 percentage points in the median, but by 19 to 28 in copper, TiN and AuAl₂, and in an earlier test by 38 in VN."}, "notes": ["The spectrum is that of independent particles, without local fields or spin–orbit coupling. The free electrons' damping isn't calculated, but taken as 0.1 eV. The transitions between bands are smeared by 0.1 eV, and their lifetimes, which would smooth peaks and dips, are left out.", "A reflectance is a flat surface's at normal incidence, and the colour is that of its mirror reflection in daylight. They and ε are means over polarisations. The film is free-standing and has that mean ε, and the sunlight is AM1.5G. The sphere is far smaller than the wavelength, and a value for a range is a mean over photon energy. The dip is the lowest clear local minimum from 390 to 750 nm, and its place is only rough.", "These are the figures of the magnetic order that is given, and can change much with that order. The plasma energy and colour can be far off if the moments are false.", "The lowest plasmon is taken as the first energy at which ε₁ rises through zero with an ε₂ under 2, or under 5 if that zero is sharp. The strongest peak of energy loss can lie far higher. Over 8 eV ε₁ often grazes zero, so the plasmon can be many eV wide, and another zero could have counted. Its energy hasn't been tested against measurement.", "The remaining notes are on the crystal's structure and ground state.", "r²SCAN puts the magnetic metals Cr, Fe and Co too low in energy beside many of their compounds, so one that has been made can seem unstable, most of all where that element is among its competing phases.", "r²SCAN can give a metal moments that are too large, or that the real one lacks, and can choose the wrong order.", "r²SCAN's large moments on Mn made several metals' volumes over 5% too large in our tests."], "structure": {"cell": {"a": 2.859, "c": 11.462}, "sites": [["Mn", "2g", 0, 0, 0.1233], ["Mn", "2g", 0, 0, 0.3701], ["Co", "1c", 0.5, 0.5, 0], ["Co", "2h", 0.5, 0.5, 0.2464], ["Ni", "1d", 0.5, 0.5, 0.5]], "relaxed_in": "r²SCAN", "starting_structure": "a guess, made by putting other elements into another crystal's structure, and relaxing or resizing it with learned potentials"}, "values": {"unscreened_plasma_energy_of_free_electrons_eV": 4.08, "least_unscreened_plasma_energy_over_polarisations_eV": 4.02, "polarisation_of_plasmon_and_onset": "none, as they are those of the mean ε", "lowest_plasmon_eV": 15.44, "interband_onset_eV": null, "reflectance_percent": {"450 nm": 53, "550 nm": 47, "633 nm": 45, "650 nm": 45}, "permittivity_at_633_nm": {"ε1": 7.1, "ε2": 16}, "dip_in_reflectance": {"wavelength_nm": 650, "reflectance_percent": 45}, "interband_ε2": {"0.5 eV": 54, "0.75 eV": 37, "1 eV": 24, "1.25 eV": 19, "1.5 eV": 18, "2 eV": 17, "3 eV": 22, "5 eV": 7.1}, "colour_CIELAB": {"L*": 74, "a*": 1, "b*": -5, "C*": 5}, "sunlight_absorbed_by_an_opaque_piece_percent": 44, "daylight_through_a_10_nm_film_percent": 24, "width_of_hyperbolic_range_eV": 0.0, "absorption_of_a_small_sphere_in_water_um2_per_um3": {"400 to 700 nm": 11, "700 to 1350 nm": 6.9}, "mean_interband_ε2_from_800_to_2500_nm": 27}, "ground_state": {"method": "r²SCAN", "program": "dft", "energy_above_hull_meV_per_atom": 50, "magnetic_order": "ferromagnetic"}, "notes_on_the_results": {"notes": ["The free electrons' plasma energy is 4.08 eV (4.1 across c and 4.0 along c). The mean ε₁ first rises through zero at 1.43 eV, but with an ε₂ of 19 that is too damped to count as a plasmon. The lowest zero that is sharp, or has little loss, is the plasmon at 15.44 eV. By axis, the lowest plasmons are: none under 8 eV (a zero at 1.44 eV is too damped) across c and 7.55 eV (a zero at 1.42 eV is too damped) along c.", "Up to 8 eV, the mean ε₂ of the transitions between bands has a local peak of 23 at 2.8 eV. It is already over 1 at 0.3 eV, the lowest energy that is looked at, so no onset is given. A clear window, in which it stays under 1 just above the plasmon, is looked for only where the plasmon lies under 5 eV.", "At 633 nm, depending on the polarisation, it reflects 45% across c and 47% along c, a contrast of 2 points.", "The absorption of a small sphere of it in water has no strong, clear peak between 0.5 and 5 eV, but rises to 68 μm² per μm³ by 5 eV. The sphere's plasmon needs ε₁ near −3.5 and a small ε₂."]}, "run_times": {"this_property": ["r²SCAN single point with independent-particle optics (8 atoms, 864 k-points, 432-point k-mesh for the optics, 146 bands, k·p interpolation between the k-points, spin-polarised): 4.0 min on 4 vCPUs (AMD EPYC)."]}}